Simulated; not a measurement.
{"formula": "RhZn2Ga", "space_group": "P6_3/mmc", "property": "relaxed structure and formation energy", "method": {"name": "r²SCAN", "program": "dft", "known_error": "On alloys and other crystals with few anions or none in our tests, it missed measured formation enthalpies by 0.05 eV per atom and volumes by 1.5% on average. Its competing phases and elements may have used any of our builds. Put on one zero, their energies agreed within 0.13 meV per atom in nine of ten, but about one magnetic run in fifty ended in another state."}, "notes": ["A learned potential took the relaxation's first steps, and DFT finished it. No distortion of lower symmetry was looked for, except any that an order of spins or orbitals brings, so the crystal may be unstable against one.", "The hull is built from a list of measured and predicted phases of these elements, in the same method. Most of those were relaxed by a learned potential and then loosely by DFT, which in a few left the potential's cell as it was.", "In our tests the cohesive energies of 22 transition metals missed by 0.4 eV per atom on average, and a compound carries its elements' errors in proportion.", "The states at the Fermi level are averaged over about 0.1 eV.", "The formation energy is relative to fcc Rh, hcp Zn and α-Ga.", "Our list of phases has no other structure of this formula, so none was compared."], "structure": {"cell": {"a": 4.183, "c": 7.978}, "sites": [["Rh", "2c", "1/3", "2/3", 0.25], ["Zn", "4f", "1/3", "2/3", 0.5748], ["Ga", "2b", 0, 0, 0.25]], "relaxed_in": "r²SCAN", "before_relaxation": {"source": "a calculated one from the Alexandria database", "space_group": "P6_3/mmc", "cell": {"a": 4.217, "c": 8.153}, "sites": [["Rh", "2c", "1/3", "2/3", 0.25], ["Zn", "4f", "1/3", "2/3", 0.5719], ["Ga", "2b", 0, 0, 0.25]]}}, "values": {"formation_energy_eV_per_atom": -0.372, "energy_above_hull_meV_per_atom": 55, "cohesive_energy_eV_per_atom": 3.18, "band_gap_eV": 0.0, "states_at_fermi_level_per_eV_per_atom": 0.44, "unenhanced_sommerfeld_coefficient_mJ_per_K2_per_mol_of_atoms": 1.04, "density_g_per_cm3": 8.34, "volume_Å3_per_atom": 15.11, "magnetic_order": "none", "dimensions_of_bonding": 3, "is_polar": false, "nearest_neighbours_Å": {"Rh–Ga": 2.41, "Rh–Zn": 2.59}, "neighbours": {"Rh": "3 Ga at 2.41 Å and 8 Zn (2 at 2.59 and 6 at 2.79 Å)", "Zn": "4 Rh (1 at 2.59 and 3 at 2.79 Å), 4 Zn (3 at 2.69 and 1 at 2.80 Å) and 3 Ga at 2.79 Å", "Ga": "3 Rh at 2.41 Å and 6 Zn at 2.79 Å"}, "shortest_distances_of_other_pairs_Å": {"Ga–Ga": 3.99}, "lowest_mixture_of_other_formulas": [{"formula": "Rh2Zn11", "space_group": "I-43m", "share_of_atoms": 0.52, "formation_energy_eV_per_atom": -0.275, "structure_is_from": "the Materials Project"}, {"formula": "Rh3Ga5", "space_group": "P-1", "share_of_atoms": 0.4, "formation_energy_eV_per_atom": -0.633, "structure_is_from": "the Materials Project"}, {"formula": "RhZn3", "space_group": "I4/mmm", "share_of_atoms": 0.08, "formation_energy_eV_per_atom": -0.386, "structure_is_from": "Alexandria"}], "energy_above_that_mixture_meV_per_atom": 55}, "notes_on_the_results": {"notes": ["No lower state came from starting with parallel or opposed spins."]}, "run_times": {"relaxation_and_ground_state": ["The learned potential PET-MAD, first guess at the structure, which DFT may not use (8 atoms): 11 s on 4 vCPUs (AMD EPYC).", "r²SCAN single point, 9 runs (8 atoms): from 10 s to 22 s (both of those: 405 k-points, spin-polarised, light settings) on 4 vCPUs (Intel Xeon), summing to 2.0 min.", "r²SCAN single point, 3 runs (16 atoms, spin-polarised, light settings): from 6 s (243 k-points) to 8 s (250 k-points) on 16 vCPUs (AMD EPYC), summing to 21 s.", "r²SCAN relaxation (8 atoms, 405 k-points, 6 steps): 15 s on 4 vCPUs (Intel Xeon).", "r²SCAN relaxation (8 atoms, 1,008 k-points, 4 steps): 14 s on 16 vCPUs (Intel Xeon).", "r²SCAN single point with band energies (8 atoms, 500 k-points, bands at 168 k-points): 31 s on 4 vCPUs (Intel Xeon).", "Together these used 21 vCPU-minutes."]}}